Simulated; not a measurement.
{"formula": "Rb2Nb3O5Cl7", "space_group": "C2/c", "property": "effective masses", "method": {"name": "r²SCAN without spin–orbit coupling or phonons, as the bare bands' conductivity masses, averaged over each edge's carriers at 300 K", "program": "The DFT code and BoltzTraP2 26.3.1"}, "notes": ["A carrier's mass is the harmonic mean over directions.", "The distance to the next band is the least at one k-point, among the states within 0.1 eV of the edge.", "A density-of-states mass gives the effective density of states at 300 K, and can lie under the conductivity mass where a band isn't parabolic.", "Values are capped at 50 mₑ. A heavier mass is only rough, and the interpolation's noise can make it far too light.", "The remaining notes are on the crystal's structure and ground state.", "The gap in r²SCAN is typically 20 to 30% too narrow, by our tests."], "caution": "Some of these results are doubtful; see the notes after them.", "structure": {"cell": {"a": 17.06, "b": 8.87, "c": 11.129, "beta": 110.92}, "sites": [["Rb", "8f", 0.2005, 0.0429, 0.356], ["Nb", "4e", 0, 0.465, 0.25], ["Nb", "8f", 0.0025, 0.2122, 0.9749], ["O", "4a", 0, 0, 0], ["O", "8f", 0.0012, 0.2873, 0.1229], ["O", "8f", 0.0009, 0.3976, 0.875], ["Cl", "4e", 0, 0.909, 0.25], ["Cl", "8f", 0.1499, 0.21, 0.6219], ["Cl", "8f", 0.1497, 0.4336, 0.3315], ["Cl", "8f", 0.1536, 0.2112, 0.0442]], "relaxed_in": "r²SCAN", "starting_structure": "a calculated one from the Materials Project"}, "values": {"electron_mass_mₑ": 16, "electron_masses_by_direction_mₑ": {"along b": 8.7, "at 14° from c": 18, "at 14° from the normal to the bc plane": "over 50"}, "electron_density_of_states_mass_mₑ": 8.7, "effective_density_of_conduction_states_at_300_K_per_cm3": 6.4e+20, "conduction_bottom_at": "Γ", "distance_to_the_next_conduction_band_eV": 0.0, "hole_mass_mₑ": 5.2, "hole_masses_by_direction_mₑ": {"along b": 3.3, "along c": 3.8, "normal to the bc plane": "over 50"}, "hole_density_of_states_mass_mₑ": 5.8, "effective_density_of_valence_states_at_300_K_per_cm3": 3.5e+20, "valence_top_at": "Γ", "distance_to_the_next_valence_band_eV": 0.0}, "ground_state": {"method": "r²SCAN", "program": "dft", "energy_above_hull_meV_per_atom": 0, "magnetic_order": "none"}, "notes_on_the_results": {"notes": ["Electrons, whose edge lies at Γ: 8.72 mₑ along b, 17.8 at 14° from c and 54 at 14° from the normal to the bc plane, with a harmonic mean of 15.8. Their density-of-states mass, with all bands and valleys, is 8.66 mₑ. At the edge's own wavevector, the next band lies 0.07 eV higher. Among the states within 0.1 eV of the edge, that vertical distance falls to zero.", "Holes, whose edge lies at Γ: 3.32 mₑ along b, 3.80 along c and 110 normal to the bc plane, with a harmonic mean of 5.23. Their density-of-states mass, with all bands and valleys, is 5.78 mₑ. At the edge's own wavevector, the next band lies 0.14 eV lower. Among the states within 0.1 eV of the edge, that vertical distance falls to zero."], "on_the_method": {"known_error": "We have no test on bands as narrow as its electrons' and holes', whose masses depend strongly on the functional, and whose real carriers often hop as small polarons."}}, "run_times": {"this_property": ["r²SCAN single point with band energies, 5 runs (34 atoms, 15 k-points): from 15 s (bands at 23 k-points) to 97 s (bands at 320 k-points) on 16 vCPUs (AMD EPYC), summing to 5.4 min.", "BoltzTraP2, band interpolation and Boltzmann transport (34 atoms, 18 bands, 422 irreducible k-points): 5 s on 4 vCPUs (AMD EPYC).", "Together these used 86 vCPU-minutes."]}}